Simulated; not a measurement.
{"formula": "Ca6In2O", "space_group": "Fm-3m", "property": "core-level binding energy in X-ray photoemission", "of": {"line": "In 3d5/2"}, "method": {"name": "HSE06 without the valence electrons' spin–orbit coupling, with a core electron lifted to the Fermi level on one atom in a supercell of 36 atoms, and the valence electrons relaxed (ΔSCF)", "program": "dft", "known_error": "In our tests without moments, this calculation in HSE06 put 15 measured lines of elements past Ti too low by 0.4 to 2.8 eV, so only differences between one element's crystals should be set against measurements."}, "notes": ["The spins were started in the crystal's ferromagnetic order.", "The energies are the calculation's own, with no measured line to set their scale. In the supercell, the DFT code's search for a lower state of the electrons was off. Satellites, vibrations and surfaces are left out.", "The remaining notes are on the crystal's structure and ground state.", "r²SCAN can give a metal moments that are too large, or that the real one lacks, and can choose the wrong order."], "structure": {"cell": {"a": 9.946}, "sites": [["Ca", "24e", 0.2406, 0, 0], ["In", "8c", 0.25, 0.25, 0.25], ["O", "4a", 0, 0, 0]], "relaxed_in": "r²SCAN", "starting_structure": "a calculated one from the Alexandria database"}, "values": {"binding_energy_from_the_fermi_level_eV": 440.3, "counted_from": "the Fermi level"}, "ground_state": {"method": "r²SCAN", "program": "dft", "energy_above_hull_meV_per_atom": 46, "magnetic_order": "ferromagnetic", "kind_of_order_is_decided_in_this_method": false}, "notes_on_the_results": {"notes": ["The same calculation in plain r²SCAN gives 442.63 eV. Part of that difference is the core's own, and alike in all of the element's crystals."]}, "run_times": {"this_property": ["HSE06 single point (9 atoms, 128 k-points, spin-polarised): 40 s on 16 vCPUs (AMD EPYC).", "HSE06 ΔSCF core-level binding energy from a ground state and a core-hole run (36 atoms, 32 k-points, spin-polarised): 21 min on 32 vCPUs (AMD EPYC).", "r²SCAN single point (9 atoms, 128 k-points, spin-polarised): 10 s on 4 vCPUs (AMD EPYC).", "r²SCAN ΔSCF core-level binding energy from a ground state and a core-hole run (36 atoms, 32 k-points, spin-polarised): 4.8 min on 16 vCPUs (AMD EPYC).", "Together these used 13 vCPU-hours."]}}